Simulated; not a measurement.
{"material": "amorphous Al₆₇Ba₂₃Si₁₀ oxide", "family": "silicate glasses and oxynitrides", "design": {"base": "Al", "second": "Si", "second_percent": 10, "third": "Ba", "third_percent": 23, "fourth": null, "fourth_percent": 0, "nitrogen": 0}, "nominal_atomic_percent": {"Al": 27.52, "Ba": 9.45, "O": 58.93, "Si": 4.11}, "method": "One cell of this glass, which learned potentials quenched from the melt and DFT then relaxed. One cell's values scatter about the glass's. Springs kept the hot anions from pairing. So fast a quench leaves more disorder than a real glass has, and the composition may really crystallise or unmix. VASP then calculated the cells in r²SCAN+rVV10 at one k-point, without spin. A cell counts as relaxed if no force is over 0.15 eV/Å. A learned potential proposes how the ions follow a strain or a field, and directions in which it slides are pinned. That can leave one cell's modulus a fifth too high. The moduli are Voigt's averages, an upper bound. Neighbours are counted within 1.32 times the cation's usual distance to its three nearest anions, and their means are over the cations. The mean bond length averages each kind of bond's median. The formation energy is from the elements' crystals and molecules, whose runs had their own cutoff and k-meshes, with no correction. The electrons' responses are plain r²SCAN's. The spectrum is of independent electrons on a finer mesh, with the empty bands raised by HSE06's shift. Tauc's line is fitted where α is 30,000 to 200,000 per cm, and no gap is given where it ends well below the cells' lowest transitions. The index is at 633 nm, from ε∞ in a finite field, with that spectrum's dispersion.", "check_against_measurements": {"summary": "Against measurements on dense films and bulk glasses of oxides and oxynitrides, this method's mean error, and its root-mean-square error in a change, were: density 1% low and 5% (45 cases); Young's modulus 18% low and 21% (29 cases); index 1% high and 3% (34 cases); dielectric constant κ 3% low and 37% (76 cases); Tauc gap 13% low and 23% (31 cases, and 1 with no value). Over amorphous materials of all sorts, they were 1% high and 2% for 50 bond lengths, and 1% high and 13% for 53 coordination numbers. No formation energy or thermal conductivity was compared.", "properties": {"density": {"bar": "met", "least_change_taken_as_resolved": "12%"}, "Young's modulus": {"bar": "missed, with an error in a change of 21% (23% among films), against a bar of 11% and 64% for predicting no change", "least_change_taken_as_resolved": "26%"}, "refractive index": {"bar": "missed, with an error in a change of 4.1% among films, against a bar of 3.5% and 19% for predicting no change", "least_change_taken_as_resolved": "7%"}, "dielectric constant κ": {"bar": "missed, with an error in a change of 37% (45% among films), against a bar of 15% and 90% for predicting no change", "least_change_taken_as_resolved": "45%"}, "Tauc gap": {"bar": "missed, with an error in a change of 23%, against a bar of 9% and 39% for predicting no change", "least_change_taken_as_resolved": "26%"}, "mean bond length": {"bar": "missed, with an error in a change of 2.7% among films, against a bar of 2% and 22% for predicting no change", "least_change_taken_as_resolved": "4%"}, "mean coordination number": {"bar": "missed, with an error in a change of 13% (15% among films), against a bar of 10% and 69% for predicting no change", "least_change_taken_as_resolved": "17%"}}}, "atoms_in_the_cell": {"Al": 28, "Ba": 10, "O": 60, "Si": 4}, "density_g_per_cm3": 3.662, "youngs_modulus_gpa": 67.548, "mean_coordination": 5.167, "mean_bond_length_angstrom": 2.178, "formation_energy_ev_per_atom": -3.203, "static_dielectric_constant": 10.694, "refractive_index": 1.669, "tauc_gap_ev": 5.618, "bulk_modulus_gpa": 56.096, "shear_modulus_gpa": 25.994, "electronic_dielectric_constant": 2.734, "hse06_gap_between_levels_at_gamma_ev": 4.682, "failures": [], "structure_from_the_learned_potential": {"cubic_cell_side_angstrom": 11.385, "positions_angstrom": {"Al": [[2.613, 10.713, 3.667], [6.865, 11.309, 1.246], [10.201, 3.191, 6.448], [7.655, 3.212, 5.165], [10.591, 2.201, 0.708], [8.62, 5.816, 6.173], [7.969, 3.426, 10.785], [11.323, 7.717, 1.154], [2.239, 6.496, 1.395], [2.559, 3.529, 0.157], [2.049, 8.301, 8.493], [3.411, 10.481, 10.282], [3.921, 7.769, 3.271], [2.927, 6.834, 6.265], [2.602, 9.693, 1.157], [0.987, 5.514, 8.233], [0.145, 10.227, 10.474], [9.213, 5.723, 8.716], [3.4, 1.834, 9.049], [9.261, 0.443, 10.812], [0.758, 2.721, 8.575], [5.758, 1.767, 7.077], [4.169, 1.355, 1.849], [6.104, 1.058, 10.134], [7.61, 7.87, 8.395], [0.44, 4.934, 11.123], [6.692, 9.378, 3.282], [10.634, 7.733, 9.883]], "Ba": [[9.942, 10.614, 2.957], [0.585, 7.877, 4.491], [5.178, 4.801, 8.545], [1.284, 2.365, 3.264], [5.063, 9.418, 7.045], [9.37, 5.69, 2.681], [5.95, 7.871, 0.177], [8.789, 0.258, 7.425], [4.884, 4.75, 4.385], [1.016, 10.974, 6.923]], "O": [[10.838, 2.085, 7.626], [9.911, 2.737, 2.293], [0.446, 4.23, 9.513], [4.108, 9.574, 0.238], [3.845, 10.912, 4.891], [10.892, 6.439, 8.59], [9.629, 4.704, 7.149], [10.908, 6.421, 11.27], [1.316, 5.897, 6.263], [3.071, 6.952, 4.519], [5.488, 0.908, 0.79], [7.841, 3.707, 1.159], [10.17, 9.776, 5.803], [1.685, 8.126, 0.858], [0.032, 3.724, 5.268], [8.139, 0.969, 1.863], [6.382, 3.26, 6.355], [8.516, 4.829, 9.988], [6.065, 8.12, 9.06], [2.91, 0.068, 2.072], [4.453, 6.159, 6.638], [10.308, 8.129, 2.52], [3.247, 2.802, 1.526], [5.989, 10.997, 3.287], [1.74, 1.317, 8.841], [2.155, 5.252, 0.146], [10.65, 0.43, 0.64], [5.587, 8.103, 3.547], [8.915, 7.575, 9.501], [4.317, 0.551, 9.874], [2.256, 8.434, 6.712], [10.684, 8.921, 11.316], [10.238, 11.081, 9.561], [2.795, 9.12, 2.929], [7.519, 0.048, 10.858], [7.93, 8.987, 7.041], [6.507, 0.796, 8.356], [8.986, 2.246, 5.684], [0.707, 6.202, 2.244], [2.581, 3.865, 4.859], [7.998, 4.938, 4.842], [3.885, 6.653, 1.911], [1.047, 11.134, 4.243], [4.548, 1.713, 3.576], [6.496, 2.772, 10.174], [0.614, 3.267, 0.527], [1.567, 3.86, 7.433], [7.998, 9.324, 4.431], [3.191, 9.581, 8.834], [5.99, 0.625, 5.738], [9.359, 2.252, 10.799], [3.277, 3.257, 10.029], [4.199, 2.267, 7.594], [7.317, 2.799, 3.518], [7.264, 9.618, 1.63], [9.344, 7.257, 5.476], [7.767, 6.27, 7.628], [2.289, 6.582, 8.687], [0.505, 8.927, 9.127], [1.786, 10.581, 11.095]], "Si": [[1.441, 4.296, 5.852], [8.227, 2.542, 2.234], [8.876, 8.818, 5.7], [5.128, 0.441, 4.393]]}}, "structure_relaxed_by_dft": {"cubic_cell_side_angstrom": 11.322, "positions_angstrom": {"Al": [[2.627, 10.711, 3.655], [6.858, 11.186, 1.221], [10.082, 3.201, 6.459], [7.475, 3.127, 5.186], [10.679, 2.148, 0.598], [8.486, 5.786, 6.166], [7.967, 3.432, 10.741], [11.225, 7.697, 1.051], [2.295, 6.317, 1.348], [2.672, 3.503, 11.262], [2.004, 8.366, 8.452], [3.396, 10.42, 10.316], [3.866, 7.732, 3.34], [2.88, 6.806, 6.397], [2.597, 9.572, 1.207], [0.914, 5.549, 8.234], [0.108, 10.326, 10.5], [9.139, 5.778, 8.704], [3.292, 1.732, 8.932], [9.175, 0.447, 10.716], [0.642, 2.801, 8.655], [5.534, 1.636, 6.973], [4.202, 1.377, 1.777], [6.017, 1.069, 10.13], [7.51, 7.903, 8.351], [0.528, 4.988, 11.28], [6.687, 9.301, 3.227], [10.543, 7.809, 9.795]], "Ba": [[9.978, 10.476, 2.859], [0.589, 7.983, 4.653], [5.334, 4.887, 8.57], [1.381, 2.461, 3.144], [4.97, 9.524, 7.026], [9.514, 5.466, 2.866], [5.943, 7.752, 0.159], [8.627, 0.265, 7.416], [4.818, 4.827, 4.414], [1.021, 11.123, 6.939]], "O": [[10.746, 2.107, 7.627], [10.006, 2.61, 2.221], [0.403, 4.342, 9.559], [4.102, 9.451, 0.289], [3.937, 10.851, 4.789], [10.777, 6.534, 8.469], [9.511, 4.708, 7.16], [10.887, 6.488, 11.088], [1.233, 5.911, 6.237], [3.025, 6.95, 4.613], [5.529, 0.899, 0.753], [7.909, 3.66, 1.188], [10.118, 9.719, 5.798], [1.669, 7.968, 0.999], [11.253, 3.754, 5.22], [8.215, 0.884, 1.738], [6.122, 3.183, 6.333], [8.378, 4.887, 9.952], [5.961, 8.111, 9.025], [2.952, 0.094, 2.059], [4.423, 6.087, 6.658], [10.408, 7.869, 2.563], [3.349, 2.821, 1.351], [6.055, 10.957, 3.15], [1.575, 1.39, 9.057], [2.351, 5.246, 11.27], [10.697, 0.373, 0.494], [5.536, 8.091, 3.572], [8.812, 7.64, 9.467], [4.218, 0.589, 9.933], [2.253, 8.496, 6.685], [10.587, 8.976, 11.312], [10.131, 11.027, 9.45], [2.755, 9.087, 2.972], [7.458, 0.01, 10.736], [7.811, 8.967, 6.954], [6.301, 0.79, 8.318], [8.829, 2.253, 5.785], [0.716, 5.577, 1.831], [2.515, 3.877, 4.875], [7.793, 4.869, 4.894], [3.859, 6.547, 2.032], [1.058, 11.135, 4.226], [4.605, 1.747, 3.499], [6.505, 2.76, 10.134], [0.783, 3.157, 0.412], [1.443, 3.875, 7.428], [8.019, 9.288, 4.334], [3.15, 9.617, 8.825], [6.09, 0.613, 5.618], [9.363, 2.255, 10.71], [3.424, 3.268, 9.733], [3.83, 1.595, 7.294], [7.438, 2.645, 3.516], [7.267, 9.481, 1.568], [9.244, 7.2, 5.444], [7.673, 6.293, 7.619], [2.28, 6.632, 8.495], [0.489, 8.97, 9.128], [1.781, 10.453, 11.137]], "Si": [[1.347, 4.312, 5.84], [8.312, 2.443, 2.202], [8.81, 8.777, 5.656], [5.201, 0.455, 4.28]]}}, "run_times": ["melt and quench on the learned potential PET-MAD-S 1.6 (with VASP's single points, to correct its pressure), 6 runs (100 to 103 atoms): 5,590 to 9,407 s each on 4 vCPUs (AMD EPYC).", "r²SCAN+rVV10 relaxation in VASP, 6 runs (100 to 103 atoms): 386 to 1,497 s each on 16 vCPUs (AMD EPYC, Intel Xeon).", "r²SCAN response to a field in VASP, 4 runs (100 to 103 atoms): 986 to 1,421 s each on 16 vCPUs (AMD EPYC, Intel Xeon).", "r²SCAN+rVV10 force constants in VASP, 4 runs (100 to 103 atoms): 567 to 692 s each on 16 vCPUs (AMD EPYC, Intel Xeon).", "r²SCAN+rVV10 elastic constants in VASP, 6 runs (100 to 103 atoms): 801 to 1,133 s each on 16 vCPUs (AMD EPYC, Intel Xeon).", "HSE06 levels in VASP, 4 runs (100 to 103 atoms): 134 to 257 s each on 16 vCPUs (AMD EPYC, Intel Xeon).", "r²SCAN optical spectrum in VASP, 4 runs (100 to 103 atoms): 571 to 704 s each on 16 vCPUs (AMD EPYC, Intel Xeon)."]}